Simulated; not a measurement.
{"formula": "B4C", "space_group": "Cm", "property": "relaxed structure and ground state", "method": {"name": "vdW-DF2", "program": "VASP 6.6.1", "in_general": "The crystal is relaxed with density functional theory in VASP, a plane-wave PAW code, using vdW-DF2, a nonlocal van der Waals functional, with spin. DFT starts from a learned potential's guess (PET-MAD or PET-OMat) where that lies near the starting structure, and from the starting structure too where the guess goes far. A few collinear magnetic orders are tried wherever a moment survives, and the relaxation keeps the starting symmetry unless such an order lowers it. All this is at 0 K, for perfectly ordered crystals, without zero-point energy, spin–orbit coupling or a Hubbard U. VASP gives the energies, forces and stresses, and our own optimiser moves the atoms and the cell, with the stress corrected for the finite cutoff.", "caveats": ["Real boron carbide has mostly B₁₁C icosahedra and C–B–C chains, and is rhombohedral because the C takes different places in different icosahedra. In this ordered monoclinic model it always takes the same."]}, "structure": {"cell": {"a": 8.813, "b": 5.645, "c": 5.098, "beta": 118.94}, "sites": [["B", "2a", 0, 0, 0], ["B", "2a", 0.186, 0, 0.6551], ["B", "2a", 0.3842, 0, 0.6306], ["B", "2a", 0.6945, 0, 0.8109], ["B", "4b", 0.0251, 0.1623, 0.3228], ["B", "4b", 0.1329, 0.2562, 0.1199], ["B", "4b", 0.2517, 0.2535, 0.5131], ["B", "4b", 0.3581, 0.1613, 0.3059], ["C", "2a", 0.1967, 0, 0.9928], ["C", "2a", 0.5748, 0, 0.9246], ["C", "2a", 0.8156, 0, 0.7013]], "relaxed_in": "vdW-DF2", "starting_structure": "a calculated one from the Materials Project", "before_relaxation": {"space_group": "Cm", "cell": {"a": 8.755, "b": 5.594, "c": 5.046, "beta": 118.8}, "sites": [["B", "2a", 0, 0, 0], ["B", "2a", 0.1852, 0, 0.6566], ["B", "2a", 0.3833, 0, 0.631], ["B", "2a", 0.6939, 0, 0.8082], ["B", "4b", 0.0248, 0.1625, 0.3239], ["B", "4b", 0.1327, 0.2569, 0.1184], ["B", "4b", 0.2509, 0.2544, 0.5141], ["B", "4b", 0.3566, 0.161, 0.3039], ["C", "2a", 0.1964, 0, 0.9943], ["C", "2a", 0.5729, 0, 0.9228], ["C", "2a", 0.8176, 0, 0.7012]]}}, "values": {"volume_Å3_per_atom": 7.4, "density_g_per_cm3": 2.48, "formation_energy_eV_per_atom": -0.131, "band_gap_eV": 3.21, "least_direct_gap_eV": 3.47, "magnetic_order": "none"}, "notes_on_the_results": {"notes": ["Relaxed B₄C: space group Cm, 15 atoms in the primitive cell, 7.40 Å³ per atom, 2.48 g/cm³", "Neighbours: B1 and B6 have 2 C at 1.60 to 1.78 Å and 4 B at 1.76 to 1.82 Å. B2, B3 and B7 have 1 C at 1.62 to 1.68 Å and 5 B at 1.76 to 1.84 Å. B4 has 2 C at 1.42 and 1.43 Å (179° apart). B5 has 6 B at 1.74 to 1.84 Å. B8 has 5 B (1 at 1.74, 2 at 1.80 and 2 at 1.82 Å) and 1 C at 1.79 Å. C1 has 6 B at 1.68 to 1.79 Å. C2 and C3 have 4 B (1 at 1.42 to 1.43 and 3 at 1.60 to 1.63 Å).", "Formation energy: −0.131 eV per atom, from α-rhombohedral B (space group R-3m) and graphite (space group P6_3/mmc).", "Magnetism: no moments survive from a start with parallel spins.", "Band gap (vdW-DF2): 3.21 eV, indirect, from the zone-boundary point k = (1, 0, 0) to the zone-boundary point k = (1, 0, −0.5). The least direct gap is 3.47 eV, at the zone-boundary point k = (0, 0, 0.5). Here k is in the reciprocal axes of the conventional cell."]}, "run_times": {"this_calculation": ["The learned potential PET-MAD, first guess at the structure, which DFT may not use (15 atoms): 10 s on 4 vCPUs (AMD EPYC).", "VASP, vdW-DF2 single point, 2 runs (15 atoms): 21 s (48 k-points, spin-polarised, light settings) and 40 s (189 k-points) on 32 vCPUs (AMD EPYC).", "The learned potential PET-OMat, finite-difference Hessian to precondition DFT's relaxation (15 atoms): 11 s on 4 vCPUs (AMD EPYC).", "VASP, vdW-DF2 relaxation (15 atoms, 48 k-points, 5 steps): 70 s on 32 vCPUs (AMD EPYC).", "VASP, vdW-DF2 single point with band energies (15 atoms, 80 k-points, bands at 156 k-points): 50 s on 32 vCPUs (AMD EPYC).", "Together these used 98 vCPU-minutes."]}}